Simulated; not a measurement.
{"material": "amorphous HfAl₂O₅", "defect": "Ti in place of Al", "method": "These results are calculated by density functional theory, in the hybrid HSE06 unless a key names another functional. The film is modelled by 6 periodic cells, with no surface, which were chosen from 8 for a low energy and a wide gap. First the learned potential PET-MAD-S 1.6 quenched them from the melt at about 70 K/ps, with springs to keep hot anions from pairing. r²SCAN then aged each by keeping whichever of over 100 local disturbances lowered it, and r²SCAN+rVV10 relaxed it to zero stress. Plain r²SCAN then relaxed its atoms once more. Each site is a random Al atom of a cell. The film only relaxes about the defect, and isn't melted or annealed with it, so an impurity that was there during growth may be bonded otherwise. Our plane-wave PAW DFT code relaxed each charge at fixed volume and spin, first in r²SCAN (500 eV) from distorted starts and from the neighbouring charges' structures, and then in HSE06 (450 eV) from the best of those, at the k-point (¼, ¼, ¼), with Γ too for the band edges. Spin–orbit coupling and zero-point motion are left out. Charged cells have Kumagai and Oba's correction, and vertical levels that of Gake et al., both in our own code, with the film's dielectric constants from perturbation theory in r²SCAN, at Γ in one to three of its cells.", "known_error": "In our tests, mostly on vacancies, H and main-group guests in oxides and nitrides, a site's thermodynamic level in HSE06 moved by 0.05 eV in VASP at the same structures (root mean square), by 0.2 in a cell four times as large, and by 0.2 with 60% more starts, which moved a mean of six sites by 0.1. Most hardly moved, and a few by 1 eV or more. Those starts moved HSE06's vertical levels by 0.4 eV, and formation energies in both HSE06 and r²SCAN by 0.2, apart from two sites in Si₃N₄. Where we compared them, HSE06's gaps of such cells lay from about 1.5 eV under measured ones (SiO₂ and AlN) to about 1 over (Nb₂O₅), so whether a level near an edge is in a real film's gap isn't settled.", "check_against_measurements": "In HSE06, eleven vertical levels in amorphous oxides were 0.9 eV from measured absorption, photoemission and detrapping energies (root mean square), which misses our bar of 0.6, though an absorption also has the attraction that these leave out. The error in a change was 1.2 eV, against 2.1 for predicting none. HSE06's thermodynamic levels in two silicate glasses failed against redox potentials in melts: under 80% of pairs were in order, and changes were worse than predicting none. A melt compensates each charge and these cells don't, and the errors follow the defect's charge, by about 1 eV for each unit.", "definitions": "A level is the Fermi level at which two relaxed charges are equal in energy, whatever barrier lies between them. A vertical level keeps the atoms of its first charge, and has no attraction between electron and hole. Each method's edges are its own highest filled and lowest empty levels of the same cell with nothing added. They can be tail states, and they and the film's own traps can lie on the miscoordinated atoms that a fast quench leaves. U is the level at which a charge gains an electron less that at which it loses one. It is given only at sites where every carrier is on or beside the defect, and the spin on the Ti changes in both steps with no bond between anions made or broken, so its mean needn't be the difference of the mean levels. A carrier counts as spread if under about half of it lies in a sphere of 15 atoms' volume. So small a cell can't hold a shallow, hydrogen-like state. A state with no unpaired electron is spin-restricted. Each method has its own state of each charge, which is the lowest that it found, except that one with a spread carrier has to be 0.7 eV lower to count, and one with a carrier trapped elsewhere 0.5 eV. Charges that weren't tried can be lower, as the film itself can trap further carriers. A bond is any contact within 0.45 Å of the covalent radii's sum that no third atom bridges at over 80°. Formation energies have the Fermi level at the method's own valence edge, and exchange atoms with ω-Ti and fcc Al. They leave out what the glass itself gained, where undoing the defect shows a gain. If the Ti held all the change, its formal valence would be the charge plus 3. An atom's spin or share is that in its Voronoi cell.", "charges_tried": ["+1", "0", "−1"], "site": "6 of 6", "place_angstrom": [4.8, 5.66, 8.22], "bonds_of_the_Al_that_was_there_in_r2scan": "O at 1.79, O at 1.85, O at 1.85, O at 1.87, O at 1.88 Å", "the_host_cells_atoms_by_number_of_bonds_in_r2scan": {"Al": {"4": 12, "5": 16}, "Hf": {"5": 1, "6": 6, "7": 6, "8": 1}, "O": {"2": 1, "3": 59, "4": 10}}, "structure_before_relaxing_made_from_the_r2scan_host": {"lattice_angstrom": [[10.791, 0.1, -0.042], [0.098, 10.955, 0.252], [-0.041, 0.252, 10.757]], "positions_angstrom": {"Al1": [6.26, 1.24, 0.0], "Al2": [2.2, 8.17, 2.0], "Al3": [8.25, 2.68, 8.55], "Al4": [1.73, 4.39, 8.65], "Al5": [5.03, 7.85, 1.93], "Al6": [6.22, 3.87, 6.17], "Al7": [8.32, 8.06, 10.44], "Al8": [5.21, 2.36, 2.54], "Al9": [2.79, 6.66, 9.93], "Al10": [5.79, 10.55, 2.61], "Al11": [7.37, 8.32, 4.0], "Al12": [9.44, 3.88, 0.47], "Al13": [7.8, 1.38, 5.52], "Al14": [8.97, 5.98, 2.09], "Al15": [10.79, 7.15, 8.44], "Al16": [3.87, 10.4, 11.01], "Al17": [1.21, 5.73, 1.28], "Al18": [8.58, 11.52, 2.58], "Al19": [5.78, 8.23, 9.68], "Al20": [8.44, 5.61, 4.8], "Al21": [10.71, 4.69, 6.47], "Al22": [3.26, 4.06, 3.18], "Al23": [4.01, 8.1, 4.74], "Al24": [6.09, 8.08, 6.47], "Al25": [1.66, 9.48, 9.8], "Al26": [0.92, 7.46, 5.62], "Al27": [5.47, 5.59, 3.84], "Hf28": [10.23, 8.89, 2.64], "Hf29": [9.37, 9.44, 5.95], "Hf30": [7.17, 10.64, 8.34], "Hf31": [10.33, 0.57, 7.71], "Hf32": [10.05, 2.88, 3.55], "Hf33": [2.32, 0.38, 2.7], "Hf34": [3.43, 1.25, 8.37], "Hf35": [2.83, 5.14, 5.9], "Hf36": [5.97, 4.76, 0.58], "Hf37": [10.67, 1.09, 0.13], "Hf38": [4.91, 0.54, 5.57], "Hf39": [1.71, 1.91, 5.59], "Hf40": [2.41, 3.09, 0.57], "Hf41": [7.77, 5.65, 8.47], "O42": [0.86, 5.72, 5.5], "O43": [2.72, 6.77, 0.94], "O44": [7.21, 1.45, 9.35], "O45": [5.57, 7.2, 4.8], "O46": [9.09, 5.53, 6.43], "O47": [10.81, 8.14, 6.98], "O48": [5.6, 0.9, 3.52], "O49": [2.68, 7.49, 5.71], "O50": [5.9, 4.79, 9.34], "O51": [7.29, 10.73, 6.12], "O52": [8.58, 4.13, 9.64], "O53": [1.34, 9.62, 2.91], "O54": [8.56, 1.6, 7.09], "O55": [5.67, 6.25, 2.12], "O56": [6.11, 2.66, 1.03], "O57": [10.48, 11.08, 5.95], "O58": [9.45, 4.78, 3.56], "O59": [13.15, 9.38, 0.61], "O60": [-0.23, 8.3, 4.61], "O61": [5.24, 0.49, 7.6], "O62": [3.12, 10.33, 9.27], "O63": [6.23, 6.52, 7.42], "O64": [3.43, 2.3, 2.33], "O65": [1.74, 5.21, 10.32], "O66": [4.63, 0.95, 10.21], "O67": [6.18, 8.89, 2.85], "O68": [10.48, 3.11, 5.49], "O69": [4.88, 9.38, 5.66], "O70": [2.99, 0.43, 4.6], "O71": [7.94, 4.74, 1.31], "O72": [0.72, 7.22, 2.28], "O73": [6.04, 8.93, 8.05], "O74": [3.65, 8.19, 3.02], "O75": [0.9, 1.64, 3.52], "O76": [6.84, 4.92, 4.86], "O77": [8.54, 1.55, 3.9], "O78": [2.66, 2.94, 9.29], "O79": [6.27, 2.23, 5.59], "O80": [9.27, 2.2, 1.54], "O81": [0.21, 5.32, 8.19], "O82": [8.55, 9.76, 3.69], "O83": [9.18, 7.19, 9.13], "O84": [7.08, 11.22, 1.61], "O85": [5.12, 3.91, 3.25], "O86": [10.29, 5.37, 1.04], "O87": [3.62, 1.88, 6.47], "O88": [7.38, 3.86, 7.48], "O89": [9.89, 10.69, 1.68], "O90": [5.02, 8.71, 0.38], "O91": [1.57, 3.71, 6.96], "O92": [3.66, 5.63, 4.08], "O93": [1.4, 7.78, 9.37], "O94": [8.26, 6.88, 3.54], "O95": [2.59, 3.49, 4.71], "O96": [9.1, 9.95, 7.92], "O97": [0.3, 10.55, 9.79], "O98": [7.71, 8.2, 5.74], "O99": [4.42, 7.06, 9.39], "O100": [9.05, 7.74, 1.29], "O101": [0.27, 3.23, 10.95], "O102": [1.8, 1.01, 0.75], "O103": [1.81, 4.34, 2.19], "O104": [6.94, 6.92, 10.24], "O105": [2.96, 5.63, 8.12], "O106": [7.37, 9.47, 10.03], "O107": [9.83, 1.94, 9.12], "O108": [1.49, 0.99, 7.46], "O109": [4.17, 10.64, 2.01], "O110": [4.07, 4.28, 0.65], "O111": [4.7, 4.6, 6.67], "Ti112": [4.8, 5.66, 8.22]}}, "gap_in_hse06_ev": 5.51, "gap_in_r2scan_ev": 4.44, "levels": [{"charges": "+1/0", "above_valence_edge_in_hse06_ev": 3.66, "below_conduction_edge_in_hse06_ev": 1.85, "above_valence_edge_in_r2scan_ev": 3.1}, {"charges": "0/−1", "above_valence_edge_in_hse06_ev": 5.06, "below_conduction_edge_in_hse06_ev": 0.45, "above_valence_edge_in_r2scan_ev": 4.16}], "vertical_levels": [{"from_charge": "+1", "to_charge": "0", "above_valence_edge_in_hse06_ev": 4.99, "below_conduction_edge_in_hse06_ev": 0.52}, {"from_charge": "0", "to_charge": "+1", "above_valence_edge_in_hse06_ev": 2.34, "below_conduction_edge_in_hse06_ev": 3.17}, {"from_charge": "−1", "to_charge": "0", "above_valence_edge_in_hse06_ev": 3.88, "below_conduction_edge_in_hse06_ev": 1.63}], "u_by_charge_in_hse06_ev": {"0": 1.41}, "states_in_hse06": [{"charge": "+1", "unpaired_electrons": 0, "lowest_of_the_charges_tried_at_fermi_levels": "below 3.66 eV", "formation_energy_in_r2scan_ev": -2.22, "correction_included_in_hse06_ev": 0.24, "bonds_of_the_added_Ti": "O at 1.77, O at 1.86, O at 1.93, O at 1.94, O at 1.95 Å", "unpaired_electrons_tried_in_either_method": [0], "starts": {"HSE06": 1, "r²SCAN": 7}, "largest_force_ev_per_angstrom": 0.029, "relaxed_positions_of_atoms_that_moved_over_0.15_angstrom": {"O45": [5.43, 7.13, 4.94]}}, {"charge": "0", "unpaired_electrons": 1, "carriers": "on or beside the defect", "lowest_of_the_charges_tried_at_fermi_levels": "above 3.66 eV and below 5.06 eV", "formation_energy_in_r2scan_ev": 0.87, "bonds_of_the_added_Ti": "O at 1.86, O at 2.00, O at 2.01, O at 2.02, O at 2.02 Å", "atoms_with_most_spin": [{"atom": "Ti112", "spin": 0.88}], "unpaired_electrons_tried_in_either_method": [1], "starts": {"HSE06": 1, "r²SCAN": 9}, "largest_force_ev_per_angstrom": 0.031, "relaxed_positions_of_atoms_that_moved_over_0.15_angstrom": {"O45": [5.45, 7.14, 4.92], "O50": [6.09, 4.76, 9.46], "Ti112": [4.83, 5.5, 8.31]}}, {"charge": "−1", "unpaired_electrons": 2, "carriers": "on or beside the defect", "lowest_of_the_charges_tried_at_fermi_levels": "above 5.06 eV", "formation_energy_in_r2scan_ev": 5.03, "correction_included_in_hse06_ev": 0.06, "bonds_of_the_added_Ti": "O at 1.98, O at 2.00, O at 2.03, O at 2.04, O at 2.10 Å", "atoms_with_most_spin": [{"atom": "Ti112", "spin": 1.36}, {"atom": "Hf35", "spin": 0.1, "from_the_added_atom_angstrom": 3.0, "bonds": "O at 2.06, O at 2.07, O at 2.10, O at 2.12, O at 2.21, O at 2.23, O at 2.37 Å"}], "other_minima": [{"uncorrected_energy_over_this_in_hse06_ev": 0.13, "unpaired_electrons": 0}], "unpaired_electrons_tried_in_either_method": [0, 2], "starts": {"HSE06": 2, "r²SCAN": 11}, "largest_force_ev_per_angstrom": 0.049, "relaxed_positions_of_atoms_that_moved_over_0.15_angstrom": {"O50": [6.1, 4.8, 9.41], "O63": [6.5, 6.48, 7.34], "O99": [4.34, 7.19, 9.47], "O105": [2.78, 5.71, 8.1], "O111": [4.67, 4.45, 6.57]}}]}